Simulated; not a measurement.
{"formula": "La2Co3PtAs4", "space_group": "P-4m2", "property": "magnetic ground state among collinear orders", "method": {"name": "r²SCAN", "program": "dft", "known_error": "On metals of V to Ni other than oxides and halides in our tests, it told rightly whether a magnet has a net moment or is an antiferromagnet in 82 of 96, made strong magnets' net moments 14% too large on average, and gave moments to 13 of 22 that have no magnetic order. Its competing phases and elements may have used any of our builds. Put on one zero, their energies agreed within 0.13 meV per atom in nine of ten, but about one magnetic run in fifty ended in another state."}, "notes": ["The moments are spins alone, and a site's is that within a sphere whose radius is about 0.4 of its atom's shortest bond.", "A label such as Co1 counts that element's sites, in the structure's order.", "The values with spin–orbit coupling rest on a further run, with no atom moved and the spins started along c. All the others leave it out.", "r²SCAN puts the magnetic metals Cr, Fe and Co too low in energy beside many of their compounds, so one that has been made can seem unstable, most of all where that element is among its competing phases.", "Plain r²SCAN's moments in the antiferromagnetic metals that we tested were about right where the measured ones are large, but 1 to 2 μB too high where those are about 2 μB or less. Plain r²SCAN also gives moments, small or large, to many metals that have no magnetic order."], "caution": "Some of these results are doubtful; see the notes after them.", "values": {"magnetic_order": "antiferromagnetic", "kind_of_order_is_decided_in_this_method": true, "net_moment_μB_per_formula_unit": 0.0, "site_moments_μB": {"Co1": [1.66, -1.66]}, "with_spin_orbit": {"sizes_of_spin_moments_μB": {"Co": {"from": 0.0, "to": 1.65}}}, "without_it_on_the_same_k_points": {"sizes_of_spin_moments_μB": {"Co": {"from": 0.0, "to": 1.66}}}, "list_of_orders": [{"order": "spins opposed in all of the Co1–Co1 pairs at 4.26 Å and half at 9.59 Å", "energy_meV_per_magnetic_atom": -12.1}, {"order": "the ground state's order (spins opposed in all of the Co1–Co1 pairs at 4.26 Å and all at 9.59 Å)", "energy_meV_per_magnetic_atom": -3.9}, {"order": "spins opposed in all of the Co1–Co1 pairs at 4.26 Å and none at 9.59 Å", "energy_meV_per_magnetic_atom": -2.0}, {"order": "parallel spins", "energy_meV_per_magnetic_atom": 0}]}, "structure": {"cell": {"a": 4.257, "c": 9.613}, "sites": [["La", "2g", 0, 0.5, 0.2577], ["Co", "1a", 0, 0, 0], ["Co", "2g", 0, 0.5, 0.6063], ["Pt", "1b", 0.5, 0.5, 0], ["As", "1c", 0.5, 0.5, 0.5], ["As", "1d", 0, 0, 0.5], ["As", "2g", 0, 0.5, 0.8533]], "relaxed_in": "r²SCAN", "starting_structure": "a calculated one from the Alexandria database"}, "ground_state": {"method": "r²SCAN", "program": "dft", "energy_above_hull_meV_per_atom": 72}, "notes_on_the_results": {"notes": ["By their coarse meshes of k-points, the list's energies can be several meV off.", "Spins are opposed in all of the Co1–Co1 pairs at 4.26 Å and in none at 6.02 Å. The spins form alternating (111) layers, 2.9 Å apart.", "This is the lowest state found from nine collinear starts. The list's distances and energies, per magnetic atom, are from rougher runs with fewer k-points, on the structure relaxed from parallel spins. With the two compared states relaxed and with the full k-points, this state lies 12.9 meV per magnetic atom below parallel spins. The order that is lowest in the list ends 1.0 meV per magnetic atom above this one. The list leaves out further states, from +1.7 up. The atoms that count as magnetic here are 1/3 of the Co."]}}